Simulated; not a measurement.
{"formula": "Sm(IO3)3", "space_group": "P2_1/c", "property": "Bader charges", "method": {"name": "r²SCAN, with Bader's analysis of the density", "program": "our DFT code", "known_error": "In our tests on ten compounds of lanthanides with 4f in the core, our DFT code's charge on the lanthanide was 0.03 to 0.08 e higher than VASP's, and no other element's differed by more."}, "notes": ["Sites are numbered by element in the order of the structure's list, and are given only where an element's atoms differ by 0.05 e or more.", "A Bader charge is not an oxidation state: in a salt it's usually smaller, and in an alloy it also counts how the atoms share the space.", "Our own script averages the atoms' charges, and gives any maximum of the density on a bond between two like atoms of a non-metal or metalloid to those atoms.", "The values leave out spin–orbit coupling.", "The remaining notes are on the crystal's structure and ground state.", "Sm is calculated as trivalent, with its 4f electrons held in the core, so their moment and levels are left out. Its PAW file is pslibrary's, regenerated with an added f projector that was set by agreement with VASP.", "Sm's empty 4f level may really lie below the conduction band, and narrow the gap.", "The gap in r²SCAN is usually too narrow, unless a real 4f level lies inside it.", "The ground state's values with spin–orbit coupling are our DFT code's without it, plus the changes that VASP finds in r²SCAN, since our DFT code can't add it with our PAW files that hold 4f electrons in the core."], "structure": {"cell": {"a": 7.205, "b": 8.596, "c": 13.499, "beta": 99.6}, "sites": [["Sm", "4e", 0.1736, 0.2433, 0.1444], ["I", "4e", 0.1692, 0.7061, 0.112], ["I", "4e", 0.2681, 0.0223, 0.8904], ["I", "4e", 0.3282, 0.544, 0.8578], ["O", "4e", 0.0224, 0.5232, 0.3873], ["O", "4e", 0.0283, 0.1691, 0.4864], ["O", "4e", 0.1478, 0.6919, 0.825], ["O", "4e", 0.1586, 0.5274, 0.1824], ["O", "4e", 0.233, 0.2086, 0.8256], ["O", "4e", 0.3207, 0.0792, 0.0205], ["O", "4e", 0.338, 0.0285, 0.2327], ["O", "4e", 0.3627, 0.6641, 0.0466], ["O", "4e", 0.4745, 0.1727, 0.6354]], "relaxed_in": "r²SCAN", "starting_structure": "a calculated one from the Materials Project"}, "values": {"mean_charges_e": {"Sm": 2.35, "I": 2.71, "O": -1.16}, "charges_of_unlike_sites_e": {"I1": 2.68, "I2": 2.7, "I3": 2.74, "O1": -1.17, "O2": -1.17, "O3": -1.18, "O4": -1.17, "O5": -1.17, "O6": -1.14, "O7": -1.17, "O8": -1.12, "O9": -1.18}, "mean_basin_volumes_Å3": {"Sm": 14.9, "I": 17.7, "O": 15.3}}, "ground_state": {"method": "r²SCAN", "program": "our DFT code", "energy_above_hull_meV_per_atom": 6, "magnetic_order_without_4f_moments": "none"}, "notes_on_the_results": {"notes": ["The remaining notes are on the crystal's structure and ground state.", "The crystal lies 6 meV per atom above another structure of this formula, one built by analogy with a form of PrI₃O₉, in space group P2_1/c too but with its atoms arranged differently."]}, "run_times": {"this_property": ["Our DFT code, r²SCAN single point with Bader charges (52 atoms, 48 k-points): 46 s on 16 vCPUs (AMD EPYC)."]}}